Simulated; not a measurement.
{"formula": "SrNiO3", "space_group": "Pm-3m", "property": "plasma frequency and Fermi velocity", "method": {"name": "r²SCAN+U (U = 2.4 eV on Ni)", "program": "The DFT code and BoltzTraP2 26.3.1", "known_error": "In our tests on 28 metals, its plasma frequencies missed the measured ones by 13% in the median and were mostly too high, most of all in the magnets Fe and FeSn, at 1.7 and 2.6 times the measured."}, "notes": ["BoltzTraP2 interpolated the bands from 810 irreducible k-points. The sums over the Fermi surface are at 300 K, without spin–orbit coupling. The plasma frequency is Drude's, unscreened. All electrons are taken to have one mean free path λ, which isn't calculated. Correlations that make electrons heavier are left out.", "These figures depend on the U, and this method can leave a real Mott insulator metallic.", "These are the figures of the magnetic order that is given, and can change much with that order.", "The remaining notes are on the crystal's structure and ground state.", "r²SCAN+U can choose the wrong magnetic order, or give one to a crystal that really has none."], "caution": "The crystal's structure or ground state is in some doubt; see the notes after the results.", "structure": {"cell": {"a": 3.833}, "sites": [["Sr", "1a", 0, 0, 0], ["Ni", "1b", 0.5, 0.5, 0.5], ["O", "3c", 0, 0.5, 0.5]], "relaxed_in": "r²SCAN+U (U = 2.4 eV on Ni)", "starting_structure": "a calculated one from the Materials Project"}, "values": {"plasma_frequency_eV": 3.52, "rms_fermi_velocity_1e5_m_per_s": 3.31, "resistivity_times_mean_free_path_1e-16_ohm_m2": 14.8, "spin_polarisation_of_current_percent": 100}, "ground_state": {"method": "r²SCAN+U", "program": "dft", "energy_above_hull_meV_per_atom": 147, "magnetic_order": "ferrimagnetic"}, "notes_on_the_results": {"notes": ["The mean plasma frequency is 3.52 eV for the spin of the positive moments and 0.00 eV for the spin of the negative moments, which add in squares. In these sums the two spins have 0.49 and 0.00 states per eV and atom. With one relaxation time, the current's spin polarisation is 100%, in favour of the spin of the positive moments.", "The remaining notes are on the crystal's structure and ground state.", "The crystal's relaxation began in space group Pnma with 20 atoms in the primitive cell, and ended within 0.03 Å of the higher symmetry of space group Pm-3m.", "The crystal lies 147 meV per atom above another structure of this formula, one from our own calculations in space group Pnma.", "The crystal comes out as a metal with its U, which suits insulators: a U favours moments, and an order of charges or orbitals that would open a gap can be missed."]}, "run_times": {"this_property": ["r²SCAN+U single point with band energies (5 atoms, 1,458 k-points, bands at 135 k-points, spin-polarised): 34 s on 4 vCPUs (Intel Xeon).", "r²SCAN+U single point with band energies, 4 runs (5 atoms, 1,458 k-points, spin-polarised): from 5 s (bands at 320 k-points) to 11 s (bands at 322 k-points) on 16 vCPUs, summing to 32 s.", "BoltzTraP2, band interpolation and Boltzmann transport, 3 runs (5 atoms, 8 bands): from 8 s (322 irreducible k-points) to 20 s (810 irreducible k-points) on 4 vCPUs (AMD EPYC), summing to 37 s.", "Together these used 13 vCPU-minutes."]}}